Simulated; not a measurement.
{"formula": "Sb8Se3", "space_group": "R-3m", "property": "electron–phonon coupling and superconductivity", "method": {"name": "An attempt at harmonic phonons and their coupling to the electrons by linear response in r²SCAN, without spin–orbit coupling", "program": "dft", "known_error": "In our tests on 39 superconductors it gave 0.3 to 5.5 times the measured transition temperature, and typically 1.3 times, on 20 its λ was typically 1.5 times the value inferred from experiment, and a few metals that hardly superconduct, or don't, got transitions of up to 12 K."}, "notes": ["The run wasn't on the structure given, but on the one to which it relaxes again in r²SCAN without dispersion forces."], "caution": "The crystal's structure or ground state is in some doubt; see the notes after the results.", "structure": {"cell": {"a": 4.208, "c": 62.908}, "sites": [["Sb", "6c", 0, 0, 0.0906], ["Sb", "6c", 0, 0, 0.179], ["Sb", "6c", 0, 0, 0.3614], ["Sb", "6c", 0, 0, 0.4488], ["Se", "3a", 0, 0, 0], ["Se", "6c", 0, 0, 0.2819]], "relaxed_in": "r²SCAN+rVV10", "starting_structure": "a calculated one from the Alexandria database"}, "values": {"electron_phonon_coupling_lambda": null, "superconducting_temperature_K": null}, "ground_state": {"method": "r²SCAN+rVV10", "program": "dft", "energy_above_hull_meV_per_atom": 19, "magnetic_order": "none"}, "notes_on_the_results": {"notes": ["No value is given. On its mesh of k-points, and without spin–orbit coupling, r²SCAN gives it a gap of about 0.1 eV, so the linear response wasn't started. The crystal may be a semiconductor, or a semimetal whose small pockets that mesh misses.", "The remaining notes are on the crystal's structure and ground state.", "The ground state's bands, in r²SCAN+rVV10, touch or overlap only slightly, and that functional can close a real gap."]}, "run_times": {"this_property": ["r²SCAN single point (11 atoms, 49 k-points): 9 s on 4 vCPUs (Intel Xeon Platinum 8375C).", "r²SCAN relaxation, 2 runs (11 atoms): 20 s (169 k-points, 6 steps) and 23 s (64 k-points, 8 steps) on 4 vCPUs.", "Together these used 3.5 vCPU-minutes."]}}